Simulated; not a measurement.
{"material": "amorphous SiO₂/largely crystalline HfO₂ with an oxide layer of 75% Li and 25% Y", "family": "dipole layers between amorphous silica and largely crystalline hafnia", "design": {"dopant": "Y", "codopant": "Li", "share": 75}, "added_cations_1e14_per_cm2": {"Li": 5.44, "Y": 1.81}, "method": "Learned potentials made this structure. NEP89 quenched the two films, and PET-MAD relaxed them, and then, with every mass set to 25 u, melted the middle of the stack at 5000 K, held it at 3200 K for 4.5 ps, cooled it to 1400 K in 9 ps and then to 100 K, and relaxed it. r²SCAN at 500 eV (PAW, Γ point, dipole correction) then relaxed it for up to 12 steps, towards 0.12 eV/Å. Atoms tagged 0 stayed where the potentials put them, and those tagged 2 moved as one body. The undoped stacks' and crystalline oxides' values were calculated beforehand in the DFT code, with the same PAW files. A threshold shift is the vacuum step of a blank, which is the same stack with a layer of HfO₂, less this stack's.", "check_against_measurements": "This method missed its check: for six elements, differences between mean shifts were 0.32 V off, where 0.25 was allowed and predicting no change gives 0.44. That supports a large change's direction, and not its size. The other quantities are unchecked. No measured shift was compared for Li. Measured with Y alone, in other stacks: −0.14 V for 0.1 nm of its oxide, and −0.22 V for 0.7 nm (Zheng et al., IEEE Transactions on Electron Devices, 2022).", "limits": "There is no silicon channel, gate metal or fixed charge, and the layer was put at the interface by hand. The potentials have no explicit long-range electrostatics. PET-MAD's energies favour large dipoles more than r²SCAN's do, so it probably exaggerates differences between layers. The slab's free faces can set its gap. The melt's height is fixed by an assumed volume for each oxide, which the added thickness mostly repeats.", "note": "This is one small glass. Its step scatters from glass to glass by 0.6 to 1.2 V, depending on the layer, so only the mean of many is a prediction. A state's shares are as the DFT code divides it among the atoms, and another division would give other shares.", "zero_of_the_shifts": "The blank only adds HfO₂ to HfO₂, which should shift nothing, yet its vacuum step lies 0.26 ± 0.05 V from that of the stack with no layer, for an unknown cause. So the zero of these shifts is unsure by about that much, and those from the blank were mostly more negative than the measured ones.", "threshold_shift_of_all_cells_V": {"mean": -0.751, "standard_error": 0.082, "cells": 127, "mean_from_the_stack_with_no_layer": -0.49}, "r2SCAN": {"vacuum_step_hafnia_less_silica_eV": -0.273, "slab_gap_eV": 3.683, "highest_filled_state_shares": {"O": 0.96, "Si": 0.0, "Hf": 0.04, "Li": 0.0, "Y": 0.0}, "lowest_empty_state_shares": {"O": 0.51, "Si": 0.03, "Hf": 0.19, "Li": 0.03, "Y": 0.24}, "threshold_shift_V": -1.518, "largest_force_left_eV_per_angstrom": 0.105, "dopants": {"Li": {"effective_coordination_number": 3.25, "oxygen_bond_angstrom": 1.964, "share_of_its_oxygens_on_Si": 0.53, "share_of_its_oxygens_on_Hf": 0.68}, "Y": {"effective_coordination_number": 5.06, "oxygen_bond_angstrom": 2.269, "share_of_its_oxygens_on_Si": 0.4, "share_of_its_oxygens_on_Hf": 0.6}}, "Si_O_Si_bridges": 43, "oxygens_on_one_Si": 10, "O_O_bonds": 0}, "structure_from_the_learned_potentials": {"cell_angstrom": [10.5, 10.5, 28.0], "elements": "O O Si O Si O Si O O O O Si O Si O O Si O O O O O O Si O O O O Si O O O Si Si Si O O Si O O Si O Si O O Si Si O O Si O Si Si O Si Si O O O O O O O O O O O Si O O Si Si Hf O O Hf O Hf Hf O O O O O O Hf O Hf O O O O O Hf Hf O Hf Hf O O Hf Hf O O Hf Hf Hf O O Hf O Hf O O O O O O Hf Hf O O O Hf O Hf O O O O O O O O O O O O Hf O O O Hf Hf Li O O O O O O Y Li Li Li Li Y Li", "tags": "11100011000100101010111111001111011110100100110001010000101110011011010122222211221222221121222212211121121121211122221212121121112111112112112111111111111111", "positions_angstrom": [[6.388, 4.308, 13.081], [3.271, 5.622, 9.936], [0.361, 6.297, 10.893], [10.055, 2.446, 8.994], [4.059, 4.326, 6.044], [10.076, 6.903, 7.836], [3.108, 6.182, 11.432], [7.729, 2.034, 12.723], [9.13, 8.247, 5.957], [6.52, 6.773, 7.799], [8.006, 0.011, 5.889], [4.334, 8.891, 10.596], [5.602, 4.932, 5.978], [1.937, 6.441, 5.736], [1.057, 7.325, 9.806], [5.473, 0.71, 6.626], [5.14, 5.21, 13.669], [7.048, 4.171, 8.031], [4.404, 4.371, 14.847], [9.766, 10.467, 7.742], [9.275, 0.498, 10.296], [5.559, 8.14, 9.923], [3.494, 9.604, 9.448], [2.818, 0.589, 9.346], [4.784, 3.488, 9.465], [8.159, 9.184, 12.323], [3.003, 5.303, 5.198], [2.064, 6.485, 7.361], [8.346, 1.974, 14.242], [5.319, 6.697, 14.283], [2.019, 3.427, 9.39], [4.122, 5.367, 12.38], [3.913, 1.186, 6.47], [8.207, 7.784, 11.493], [6.32, 4.135, 9.509], [4.855, 9.976, 11.76], [1.589, 6.082, 11.962], [9.46, 9.825, 6.252], [6.357, 5.56, 10.096], [7.665, 1.368, 8.084], [1.809, 9.397, 5.993], [8.064, 7.932, 9.862], [6.841, 5.403, 6.975], [6.835, 9.361, 8.002], [7.004, 7.057, 12.292], [0.508, 3.316, 9.979], [6.793, 7.977, 8.858], [0.389, 10.054, 5.468], [3.007, 0.001, 5.761], [4.124, 0.988, 12.056], [3.948, 2.685, 5.752], [3.405, 4.233, 9.085], [1.074, 7.456, 8.196], [0.328, 6.162, 5.431], [9.141, 1.09, 8.758], [9.542, 6.713, 6.309], [3.21, 0.864, 13.357], [3.537, 4.511, 7.525], [3.403, 1.345, 10.665], [7.024, 3.104, 10.591], [10.48, 4.826, 10.295], [3.166, 1.264, 7.916], [1.465, 8.93, 7.556], [0.535, 2.334, 11.3], [3.63, 7.738, 11.497], [2.218, 7.992, 5.231], [0.52, 10.432, 12.291], [6.566, 2.986, 12.128], [8.254, 5.712, 6.196], [1.257, 0.395, 9.658], [6.946, 0.243, 7.132], [0.315, 0.706, 10.954], [9.882, 8.764, 22.365], [2.878, 2.266, 20.796], [8.127, 4.67, 22.791], [8.131, 0.856, 21.276], [9.876, 2.268, 20.793], [4.629, 0.856, 21.279], [2.898, 5.529, 15.723], [7.303, 8.741, 15.335], [2.879, 7.514, 20.78], [1.13, 9.908, 22.797], [9.886, 8.722, 15.33], [8.133, 9.912, 22.797], [9.88, 4.987, 20.977], [6.381, 8.765, 22.369], [6.379, 10.241, 20.987], [1.132, 6.102, 21.259], [1.181, 4.914, 15.247], [8.027, 1.297, 19.089], [4.627, 9.912, 22.802], [6.543, 6.808, 17.007], [9.885, 7.514, 20.777], [2.881, 3.52, 22.378], [6.38, 3.523, 22.373], [8.128, 2.226, 22.749], [2.864, 10.205, 18.669], [9.878, 3.52, 22.375], [9.882, 10.241, 20.981], [4.211, 8.652, 18.129], [3.283, 0.819, 15.44], [6.32, 5.396, 18.418], [4.632, 2.224, 22.753], [3.107, 5.022, 17.526], [5.65, 8.758, 16.716], [1.13, 0.855, 21.275], [9.948, 1.508, 18.552], [1.24, 5.894, 19.158], [1.13, 7.466, 22.735], [9.948, 5.317, 18.392], [1.13, 4.664, 22.793], [0.127, 3.316, 15.877], [9.394, 3.19, 14.323], [8.134, 5.646, 19.151], [6.38, 4.988, 20.971], [8.133, 7.472, 22.731], [6.375, 2.267, 20.792], [2.882, 4.984, 20.979], [2.89, 6.95, 18.542], [8.131, 6.105, 21.258], [0.294, 3.417, 18.106], [4.632, 4.669, 22.793], [9.462, 1.749, 16.638], [2.88, 8.763, 22.367], [1.278, 0.886, 19.151], [8.52, 10.395, 16.073], [1.126, 2.221, 22.75], [4.66, 6.126, 19.183], [6.739, 10.308, 17.321], [7.197, 1.717, 15.35], [6.382, 7.517, 20.779], [2.21, 10.208, 16.727], [1.639, 8.617, 18.753], [9.118, 0.536, 14.241], [9.812, 10.043, 17.641], [9.961, 7.132, 17.446], [4.634, 7.471, 22.731], [4.602, 1.602, 16.61], [6.139, 1.584, 18.26], [2.88, 10.239, 20.984], [6.171, 3.547, 17.776], [4.554, 0.813, 19.165], [4.631, 6.103, 21.258], [0.66, 8.677, 16.918], [5.665, 6.515, 11.242], [5.222, 2.111, 12.329], [9.643, 6.998, 11.675], [1.667, 2.064, 15.308], [4.651, 9.527, 15.185], [2.328, 7.327, 16.512], [9.183, 4.859, 16.573], [8.587, 6.851, 15.802], [5.648, 2.993, 15.776], [2.306, 3.882, 19.049], [1.207, 1.452, 13.366], [8.313, 0.421, 11.896], [6.119, 8.66, 13.497], [9.869, 9.506, 13.43]]}, "structure_after_r2SCAN": {"cell_angstrom": [10.5, 10.5, 28.0], "elements": "O O Si O Si O Si O O O O Si O Si O O Si O O O O O O Si O O O O Si O O O Si Si Si O O Si O O Si O Si O O Si Si O O Si O Si Si O Si Si O O O O O O O O O O O Si O O Si Si Hf O O Hf O Hf Hf O O O O O O Hf O Hf O O O O O Hf Hf O Hf Hf O O Hf Hf O O Hf Hf Hf O O Hf O Hf O O O O O O Hf Hf O O O Hf O Hf O O O O O O O O O O O O Hf O O O Hf Hf Li O O O O O O Y Li Li Li Li Y Li", "tags": "11100011000100101010111111001111011110100100110001010000101110011011010122222211221222221121222212211121121121211122221212121121112111112112112111111111111111", "positions_angstrom": [[6.509, 4.24, 12.994], [3.312, 5.532, 9.971], [0.419, 6.262, 10.878], [10.055, 2.446, 8.994], [4.059, 4.326, 6.044], [10.076, 6.903, 7.836], [3.158, 6.094, 11.468], [7.945, 2.001, 12.715], [9.13, 8.247, 5.957], [6.52, 6.773, 7.799], [8.006, 0.011, 5.889], [4.352, 8.83, 10.605], [5.602, 4.932, 5.978], [1.937, 6.441, 5.736], [1.095, 7.312, 9.802], [5.473, 0.71, 6.626], [5.274, 5.089, 13.66], [7.048, 4.171, 8.031], [4.617, 4.18, 14.83], [9.766, 10.467, 7.742], [9.315, 0.483, 10.288], [5.55, 8.078, 9.893], [3.518, 9.578, 9.467], [2.874, 0.582, 9.372], [4.814, 3.4, 9.422], [8.246, 9.104, 12.343], [3.003, 5.303, 5.198], [2.064, 6.485, 7.361], [8.532, 1.871, 14.257], [5.432, 6.562, 14.323], [2.052, 3.362, 9.366], [4.172, 5.3, 12.434], [3.913, 1.186, 6.47], [8.252, 7.73, 11.473], [6.342, 4.067, 9.51], [4.927, 9.874, 11.761], [1.625, 6.016, 11.962], [9.46, 9.825, 6.252], [6.335, 5.484, 10.106], [7.665, 1.368, 8.084], [1.809, 9.397, 5.993], [8.073, 7.922, 9.85], [6.841, 5.403, 6.975], [6.835, 9.361, 8.002], [7.048, 6.993, 12.245], [0.54, 3.293, 9.963], [6.793, 7.977, 8.858], [0.389, 10.054, 5.468], [3.007, 0.001, 5.761], [4.258, 0.898, 12.075], [3.948, 2.685, 5.752], [3.438, 4.172, 9.082], [1.074, 7.456, 8.196], [0.328, 6.162, 5.431], [9.141, 1.09, 8.758], [9.542, 6.713, 6.309], [3.394, 0.77, 13.41], [3.537, 4.511, 7.525], [3.483, 1.296, 10.711], [7.102, 3.023, 10.542], [10.537, 4.814, 10.242], [3.166, 1.264, 7.916], [1.465, 8.93, 7.556], [0.559, 2.334, 11.288], [3.656, 7.657, 11.488], [2.218, 7.992, 5.231], [0.597, 10.41, 12.261], [6.732, 2.888, 12.106], [8.254, 5.712, 6.196], [1.306, 0.418, 9.649], [6.946, 0.243, 7.132], [0.361, 0.714, 10.944], [10.225, 8.468, 22.44], [3.221, 1.971, 20.871], [8.47, 4.375, 22.866], [8.474, 0.561, 21.351], [10.219, 1.973, 20.868], [4.972, 0.561, 21.354], [3.172, 5.369, 15.768], [7.558, 8.558, 15.354], [3.221, 7.218, 20.854], [1.473, 9.613, 22.872], [10.162, 8.592, 15.41], [8.476, 9.617, 22.872], [10.223, 4.691, 21.052], [6.724, 8.47, 22.444], [6.722, 9.945, 21.062], [1.474, 5.806, 21.334], [1.45, 4.718, 15.352], [8.368, 1.048, 19.185], [4.97, 9.616, 22.877], [6.862, 6.652, 17.094], [10.228, 7.219, 20.852], [3.223, 3.224, 22.452], [6.722, 3.227, 22.448], [8.471, 1.931, 22.824], [3.204, 10.021, 18.718], [10.221, 3.225, 22.45], [10.224, 9.945, 21.056], [4.534, 8.436, 18.18], [3.543, 0.666, 15.513], [6.65, 5.214, 18.494], [4.974, 1.929, 22.828], [3.461, 4.85, 17.553], [5.969, 8.608, 16.773], [1.473, 0.56, 21.35], [10.276, 1.311, 18.629], [1.59, 5.656, 19.217], [1.473, 7.17, 22.81], [10.273, 5.148, 18.462], [1.473, 4.369, 22.868], [0.353, 3.135, 15.942], [9.647, 3.025, 14.369], [8.465, 5.435, 19.227], [6.723, 4.692, 21.046], [8.476, 7.176, 22.806], [6.718, 1.972, 20.867], [3.225, 4.689, 21.054], [3.226, 6.751, 18.61], [8.474, 5.81, 21.332], [0.573, 3.226, 18.161], [4.974, 4.373, 22.868], [9.659, 1.587, 16.724], [3.222, 8.467, 22.442], [1.601, 0.659, 19.215], [8.827, 10.245, 16.121], [1.468, 1.926, 22.825], [4.98, 5.879, 19.257], [7.061, 10.163, 17.354], [7.374, 1.659, 15.346], [6.725, 7.222, 20.854], [2.516, 10.012, 16.791], [1.978, 8.424, 18.826], [9.278, 0.409, 14.264], [10.138, 9.891, 17.687], [10.27, 6.967, 17.536], [4.976, 7.176, 22.806], [4.807, 1.427, 16.739], [6.494, 1.396, 18.411], [3.223, 9.944, 21.058], [6.5, 3.349, 17.9], [4.93, 0.535, 19.25], [4.973, 5.808, 21.333], [0.973, 8.505, 17.006], [5.681, 6.486, 11.235], [5.426, 1.956, 12.314], [9.686, 6.944, 11.647], [1.863, 1.846, 15.406], [4.921, 9.398, 15.268], [2.607, 7.148, 16.574], [9.461, 4.709, 16.652], [8.879, 6.708, 15.912], [5.89, 2.821, 15.909], [2.63, 3.734, 19.035], [1.387, 1.252, 13.486], [8.434, 0.336, 11.932], [6.275, 8.546, 13.571], [10.011, 9.389, 13.414]]}, "run_times": ["melt and quench of 2 cells with the learned potential PET-MAD, 64 runs (158 atoms): 1,985 to 5,179 s each on 4 vCPUs (AMD EPYC, Intel Xeon).", "r²SCAN relaxation, 127 runs (158 atoms): 90 to 595 s each on 16 vCPUs (AMD EPYC, Intel Xeon).", "HSE06 single point, 4 runs (158 atoms): 403 to 1,016 s each on 16 vCPUs (AMD EPYC, Intel Xeon)."]}